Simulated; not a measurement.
{"formula": "Pt2TeSe3", "space_group": "C2/m", "property": "one free layer's structure and bands, and the energy to peel it off the crystal", "method": {"name": "r²SCAN+rVV10, with HSE06 for the gap that is marked so", "program": "dft", "known_error": "In our tests its exfoliation energies lay within the wide scatter of measurements for three crystals and 35% under the one measurement for a fourth, the gaps of 11 monolayers were on average a fifth narrower than tunnelling spectra give on a substrate (which itself narrows them), and the ionisation energies of three dichalcogenides were within 0.15 eV of the usual values on a substrate, so that with the narrow gaps their affinities came out 0.4 to 0.6 eV too large, while wide-gap BN's ionisation energy was 1.5 eV too small. Those tests were all without HSE06."}, "notes": ["X lies along the layer's a, and Y along its b.", "Here k is in the reciprocal vectors of the layer's cell.", "The layer's other figures leave out spin–orbit coupling.", "The shortest contact between the crystal's layers is Te–Se.", "The layer was relaxed with about 14 Å of vacuum between its images, keeping its symmetry, and wasn't tested for distortions or unstable vibrations. Its cell is converged to about 0.3% by its stress, with any steps made between relaxations in fixed cells.", "The space group and the ground state are the bulk crystal's, as are the sizes of the errors in the later notes, though their warnings about the method hold for the layer too.", "The remaining notes are on the crystal's structure and ground state.", "Without spin–orbit coupling, a narrow gap in r²SCAN+rVV10 of a compound of Sb, Te, Hg or Tl can be too wide as well as too narrow."], "caution": "Some of these results are doubtful; see the notes after them.", "structure": {"free_layer": {"layer_group_in_its_standard_setting": "p2_1/m11", "cell": {"a": 3.751, "b": 12.966, "gamma": 90.0}, "columns": ["element", "x", "y", "height_Å"], "atoms": [["Pt", 0.25, 0.6228, -0.119], ["Pt", 0.75, 0.877, -0.109], ["Pt", 0.25, 0.123, 0.109], ["Pt", 0.75, 0.3773, 0.119], ["Te", 0.25, 0.7927, -1.606], ["Te", 0.75, 0.2073, 1.606], ["Se", 0.75, 0.5352, -1.356], ["Se", 0.75, 0.0477, -1.293], ["Se", 0.25, 0.2911, -1.133], ["Se", 0.75, 0.7089, 1.133], ["Se", 0.25, 0.9523, 1.293], ["Se", 0.25, 0.4648, 1.356]], "relaxed_in": "r²SCAN+rVV10"}, "bulk_crystal": {"cell": {"a": 15.853, "b": 3.764, "c": 13, "beta": 131.43}, "sites": [["Pt", "4i", 0.2456, 0, 0.1201], ["Pt", "4i", 0.253, 0, 0.6249], ["Te", "4i", 0.1233, 0, 0.1916], ["Se", "4i", 0.1472, 0, 0.7079], ["Se", "4i", 0.362, 0, 0.5468], ["Se", "4i", 0.3615, 0, 0.0506]], "relaxed_in": "r²SCAN+rVV10", "starting_structure": "a calculated one from the Alexandria database"}}, "values": {"exfoliation_energy_meV_per_Å2": 18.6, "exfoliation_energy_meV_per_atom": 76, "exfoliation_energy_from_a_better_stacking_meV_per_Å2": 21.4, "layer_band_gap_eV": 1.03, "layer_gap_is_direct": null, "layer_least_direct_gap_eV": 1.09, "layer_least_direct_gap_at": "Γ", "layer_band_gap_hse06_eV": 1.39, "layer_band_gap_with_spin_orbit_eV": 0.9, "layer_ionisation_energy_eV": 5.4, "layer_electron_affinity_eV": 4.37, "layer_magnetic_order": "none", "layer_thickness_between_outermost_nuclei_Å": 3.21, "layer_strain_when_freed_percent": -0.3, "layer_spacing_in_the_crystal_Å": 5.94, "shortest_contact_between_layers_Å": 3.75}, "ground_state": {"method": "r²SCAN+rVV10", "program": "dft", "energy_above_hull_meV_per_atom": 34, "magnetic_order": "none"}, "notes_on_the_results": {"notes": ["By an estimate from runs of rigid layers, the crystal would gain 2.9 meV/Å² by sliding its layers to another stacking.", "The layer's gap comes out indirect, with its valence top at Y and its conduction bottom at a point near k = (0.25, 0.5), but by under 0.1 eV, too little for the method to settle.", "In HSE06, by the DFT code, at the same positions and without spin–orbit coupling, the layer's gap is 1.39 eV, direct or nearly so. The crystal's gap in HSE06 is 0.37 eV.", "In the DFT code's r²SCAN+rVV10, the layer's gap is 0.90 eV with spin–orbit coupling and 1.03 eV without."]}, "run_times": {"this_property": ["r²SCAN+rVV10 single point, 15 runs (12 atoms, 168 k-points): 16 to 21 s each on 16 vCPUs (AMD EPYC), summing to 4.6 min.", "r²SCAN+rVV10 single point, 3 runs (12 atoms, cell with vacuum): from 15 s (8 k-points) to 27 s (12 k-points) on 4 vCPUs (AMD EPYC), summing to 69 s.", "r²SCAN+rVV10 relaxation in a fixed cell, 4 runs (12 atoms, 24 k-points, cell with vacuum): from 13 s to 15 s (both of those: 4 steps) on 16 vCPUs, summing to 57 s.", "r²SCAN+rVV10 single point with band energies, 4 runs (12 atoms, 12 k-points): from 16 s (bands at 37 k-points, cell with vacuum) to 23 s (bands at 42 k-points) on 16 vCPUs (AMD EPYC), summing to 80 s.", "HSE06 single point with band energies (12 atoms, 10 k-points, bands at 5 k-points, cell with vacuum): 36 s on 32 vCPUs (AMD EPYC).", "HSE06 single point with band energies (12 atoms, 54 k-points, bands at 8 k-points): 46 s on 16 vCPUs (AMD EPYC).", "HSE06 single point (12 atoms, 54 k-points): 3.3 min on 16 vCPUs (AMD EPYC).", "r²SCAN+rVV10+SOC single point with band energies, 2 runs (12 atoms, 8 k-points, cell with vacuum): 23 s (with a search for the band edges over many further k-points) and 26 s (bands at 12 k-points) on 16 vCPUs (AMD EPYC).", "Together these used 3.5 vCPU-hours."]}}